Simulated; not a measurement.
{"formula": "RbAg2F5", "space_group": "C2/c", "property": "relaxed structure and formation energy", "method": {"name": "r²SCAN", "program": "dft", "known_error": "On oxides and halides in our tests, it missed measured formation enthalpies by 0.07 eV per atom and volumes by 1% on average. Its competing phases and elements may have used any of our builds. Put on one zero, their energies agreed within 0.13 meV per atom in nine of ten, but about one magnetic run in fifty ended in another state."}, "notes": ["A learned potential took the relaxation's first steps, and DFT finished it. No distortion of lower symmetry was looked for, except any that an order of spins or orbitals brings, so the crystal may be unstable against one.", "The hull is built from a list of measured and predicted phases of these elements, in the same method. Most of those were relaxed by a learned potential and then loosely by DFT, which in a few left the potential's cell as it was.", "In our tests the cohesive energies of 22 transition metals missed by 0.4 eV per atom on average, and a compound carries its elements' errors in proportion.", "A label such as Ag1 counts that element's sites, in the structure's order.", "The formation energy is relative to bcc Rb, fcc Ag and F₂ molecules.", "r²SCAN can choose the wrong magnetic order, or give one to a crystal that really has none."], "caution": "Some of these results are doubtful; see the notes after them.", "structure": {"cell": {"a": 9.537, "b": 11.48, "c": 6.456, "beta": 126.37}, "sites": [["Rb", "4e", 0, 0.3387, 0.25], ["Ag", "4a", 0, 0, 0], ["Ag", "4c", 0.25, 0.25, 0], ["F", "4e", 0, 0.6777, 0.25], ["F", "8f", 0.163, 0.1316, 0.2305], ["F", "8f", 0.1923, 0.1205, 0.734]], "relaxed_in": "r²SCAN", "before_relaxation": {"source": "a calculated one, made by putting other elements into a structure from the Materials Project or the Crystallography Open Database and relaxing it with the learned potential PET-OMat", "space_group": "Imma", "cell": {"a": 6.679, "b": 7.891, "c": 11.594}, "sites": [["Rb", "4e", 0, 0.25, 0.5825], ["Ag", "4a", 0, 0, 0], ["Ag", "4c", 0.25, 0.25, 0.25], ["F", "4e", 0, 0.25, 0.9327], ["F", "16j", 0.2397, 0.0686, 0.3776]]}}, "values": {"formation_energy_eV_per_atom": -1.749, "energy_above_hull_meV_per_atom": 41, "cohesive_energy_eV_per_atom": 3.11, "band_gap_eV": 0.75, "gap_is_direct": false, "least_direct_gap_eV": 0.77, "density_g_per_cm3": 4.62, "volume_Å3_per_atom": 17.79, "magnetic_order": "antiferromagnetic", "kind_of_order_is_decided_in_this_method": true, "net_moment_μB_per_formula_unit": 0.0, "dimensions_of_bonding": 3, "is_polar": false, "nearest_neighbours_Å": {"Ag–F": 2.04, "Rb–F": 2.88}, "neighbours": {"Rb": "8 F at 2.88 to 3.23 Å [2 more F at 3.55 Å]", "Ag1": "4 F (2 at 2.04 and 2 at 2.07 Å) [AgF₄ square]", "Ag2": "6 F (2 at 2.08, 2 at 2.10 and 2 at 2.49 Å) [AgF₆ octahedron, uneven bonds, angles 85 to 95°]", "F1": "2 Ag at 2.10 Å (133° apart) and 2 Rb at 3.23 Å", "F2": "2 Ag at 2.04 and 2.49 Å (110° apart) and 2 Rb at 2.88 and 2.99 Å", "F3": "2 Ag at 2.07 and 2.08 Å (140° apart) and 1 Rb at 2.91 Å"}, "shortest_distances_of_other_pairs_Å": {"Ag–Ag": 3.23, "Rb–Ag": 3.73}, "lowest_mixture_of_other_formulas": [{"formula": "RbAgF3", "space_group": "I4/mcm", "share_of_atoms": 0.625, "formation_energy_eV_per_atom": -2.067, "structure_is_from": "the Materials Project"}, {"formula": "AgF2", "space_group": "Pbca", "share_of_atoms": 0.375, "formation_energy_eV_per_atom": -1.328, "structure_is_from": "the Materials Project"}], "energy_above_that_mixture_meV_per_atom": 41}, "notes_on_the_results": {"notes": ["The crystal's relaxation moved far from the starting structure.", "The crystal's relaxation began in space group Imma with 16 atoms in the primitive cell, and didn't keep that symmetry.", "Through its 4 F, Ag1 shares corners with 4 Ag (Ag–F–Ag 110 to 140°). Through its 6 F, Ag2 shares corners with 6 Ag (Ag–F–Ag 110 to 140°). That count leaves out Rb.", "Another structure of this formula, one from Alexandria in space group I4/mmm, lies 9 meV per atom above the crystal.", "Against the structure on which the magnetic orders were first compared, the lowest one's relaxation strains the crystal by up to 5.5% and shifts atoms by up to 0.38 Å.", "The band gap is indirect, from the zone-boundary point k = (0.5, 0.5, −0.5) to the zone-boundary point k = (0, 0, 0.5). The least direct gap lies at the zone-boundary point k = (0, 0, 0.5). Here k is in the reciprocal axes of the conventional cell.", "Without a U, the gap in r²SCAN of a compound with moments on an open d shell can be several times too narrow."]}, "run_times": {"relaxation_and_ground_state": ["The learned potential PET-MAD, first guess at the structure, which DFT may not use (16 atoms): 15 s on 4 vCPUs (AMD EPYC).", "r²SCAN single point (16 atoms, 32 k-points, spin-polarised): 4.2 min on 4 vCPUs (Intel Xeon).", "r²SCAN single point, 2 runs (16 atoms, spin-polarised, light settings): 35 s (128 k-points) and 2.5 min (5×5×5 k-mesh) on 16 vCPUs (Intel Xeon).", "r²SCAN relaxation, 3 runs (16 atoms, spin-polarised): from 14 s (72 k-points, 6 steps) to 79 s (144 k-points, 12 steps) on 16 vCPUs, summing to 2.0 min.", "r²SCAN single point (16 atoms, 128 k-points, light settings): 20 s on 4 vCPUs (Intel Xeon).", "r²SCAN single point, 23 runs (spin-polarised): from 8 s (16 atoms, 128 k-points, light settings) to 67 s (32 atoms, 64 k-points, light settings) on 16 vCPUs (Intel Xeon), summing to 12 min.", "r²SCAN single point with band energies, 4 runs (16 atoms, 150 k-points, spin-polarised): from 42 s (bands at 30 k-points) to 72 s (bands at 92 k-points) on 16 vCPUs (Intel Xeon), summing to 3.6 min.", "Together these used 5.8 vCPU-hours."]}}